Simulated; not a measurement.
{"formula": "Cu4O3", "space_group": "I4_1/amd", "property": "relaxed structure and ground state", "method": {"name": "vdW-DF-cx", "program": "VASP 6.6.1", "in_general": "The crystal is relaxed with density functional theory in VASP, a plane-wave PAW code, using vdW-DF-cx, a nonlocal van der Waals functional, with spin. DFT starts from a learned potential's guess (PET-MAD or PET-OMat) where that lies near the starting structure, and from the starting structure too where the guess goes far. A few collinear magnetic orders are tried wherever a moment survives, and the relaxation keeps the starting symmetry unless such an order lowers it. All this is at 0 K, for perfectly ordered crystals, without zero-point energy, spin–orbit coupling or a Hubbard U. VASP gives the energies, forces and stresses, and our own optimiser moves the atoms and the cell, with the stress corrected for the finite cutoff.", "caveats": ["The ground state's runs didn't search the filling of the open d or f shell, so a state of lower energy, perhaps with a gap, may have been missed."]}, "structure": {"origin_choice": 2, "cell": {"a": 5.815, "c": 9.845}, "sites": [["Cu", "8c", 0, 0, 0], ["Cu", "8d", 0, 0, 0.5], ["O", "4a", 0, 0.75, 0.125], ["O", "8e", 0, 0.25, 0.1368]], "relaxed_in": "vdW-DF-cx", "starting_structure": "a measured one from the Crystallography Open Database", "before_relaxation": {"space_group": "I4_1/amd", "origin_choice": 2, "cell": {"a": 5.837, "c": 9.932}, "sites": [["Cu", "8c", 0, 0, 0], ["Cu", "8d", 0, 0, 0.5], ["O", "4a", 0, 0.75, 0.125], ["O", "8e", 0, 0.25, 0.1327]]}}, "values": {"volume_Å3_per_atom": 11.89, "density_g_per_cm3": 6.03, "formation_energy_eV_per_atom": -0.527, "band_gap_eV": 0.0, "magnetic_order": "antiferromagnetic", "net_spin_moment_μB_per_formula_unit": 0.0, "largest_atomic_spin_moment_μB": 0.39}, "measured": ["Measured at an unlisted temperature: a = 5.837 Å and c = 9.932 Å (O’Keeffe and Bovin, American Mineralogist 63, 180, 1978; COD 9000603). The relaxed volume is 1.6% smaller. In the measured cell, the relaxed fractional coordinates put every atom within 0.05 Å of its measured place."], "notes_on_the_results": {"notes": ["Relaxed Cu₄O₃: space group I4_1/amd, 14 atoms in the primitive cell, 11.89 Å³ per atom, 6.03 g/cm³", "Neighbours: Cu1 has 4 O (2 at 1.90 and 2 at 1.98 Å) and 4 Cu at 2.91 Å [CuO₄ square, angles 83 to 97°]. Cu2 has 2 O at 1.83 Å (180° apart) and 4 Cu at 2.91 Å. O1 has 4 Cu at 1.90 Å. O2 has 4 Cu (2 at 1.83 and 2 at 1.98 Å).", "Formation energy: −0.527 eV per atom, from fcc Cu (space group Fm-3m) and O₂ molecules.", "Magnetism: antiferromagnetic, with no net moment. Spins are opposed in half of the Cu1–Cu1 pairs at 2.91 Å and in 3/4 at 3.21 Å. The moments within atomic spheres, whose radii are about 0.4 of each atom's shortest bond and so grow with it, are Cu1 ±0.39; O2 ±0.12 and 0.00 μB. DFT often gives a metal weak moments that the real one lacks, so these may not be real.", "This is the lowest state found from nine collinear starts. On the structure relaxed from parallel spins, rougher runs with fewer k-points give the states these energies in meV per magnetic atom, by the share of Cu1–Cu1 pairs that are opposed: this order (half at 2.92 Å, 3/4 at 3.20 Å and half at 5.71 Å), −2.6; parallel (0.3 μB on Cu), 0; half at 2.92 Å, 1/4 at 3.20 Å and half at 5.71 Å, +1.0; all at 2.92 Å, half at 3.20 Å and none at 5.71 Å, +1.6. With each relaxed and with the full k-points, this state lies 6.4 meV per magnetic atom below parallel spins. The list leaves out further states, from +1.7 up. The atoms that count as magnetic here are half of the Cu.", "This order strains the crystal by up to 0.5% and shifts atoms by up to 0.03 Å, which is averaged out in the structure above.", "Band gap (vdW-DF-cx): none, as the valence and conduction bands overlap, by at least 0.03 eV. The density of states at the Fermi level, averaged over about 0.1 eV, is 0.16 per eV per atom."]}, "run_times": {"this_calculation": ["VASP, vdW-DF-cx single point, 7 runs (14 atoms): from 59 s (144 k-points, light settings) to 30 min (144 k-points, spin-polarised, light settings) on 16 vCPUs, summing to 42 min.", "VASP, vdW-DF-cx single point, 6 runs (28 atoms, spin-polarised): from 2.2 min (72 k-points, light settings) to 12 min (144 k-points) on 32 vCPUs, summing to 35 min.", "The learned potential PET-OMat, finite-difference Hessian to precondition DFT's relaxation, 2 runs: 8 s (14 atoms) and 10 s (28 atoms) on 4 vCPUs (AMD EPYC).", "VASP, vdW-DF-cx relaxation (14 atoms, 5×5×5 k-mesh, spin-polarised, 3 steps): 4.8 min on 16 vCPUs (Intel Xeon).", "VASP, vdW-DF-cx relaxation (28 atoms, 60 k-points, spin-polarised, 4 steps): 16 min on 32 vCPUs (AMD EPYC).", "VASP, vdW-DF-cx single point with band energies (28 atoms, 144 k-points, bands at 305 k-points, spin-polarised): 30 min on 32 vCPUs (Intel Xeon).", "Together these used 56 vCPU-hours."]}}